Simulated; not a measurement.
{"material": "Hf0.5Zr0.5O2 with Zn on 3.12% of the cation sites and compensating vacancies on 1.56% of the O sites, as a (111) film at -2% biaxial strain", "series": ["Hf0.5Zr0.5O2 with 1 X on cation sites and 1 anion vacancy, in a cell of 32 formula units, as a (111) film at -2% strain: the element X changes", "Hf0.5Zr0.5O2 with 1 Zn on cation sites and 1 anion vacancy, in a cell of 32 formula units, as a (111) film: the strain changes"], "method": "Plane-wave PAW DFT in our DFT code, with static nuclei, in a neutral periodic cell of 32 formula units, Zr16Hf15ZnO63. Structures were searched with the learned potential PET-MAD, which also proposed the steps, and relaxed on r²SCAN+rVV10's forces at the k-point (¼, ¼, ¼). Values in r²SCAN, PBEsol and LDA are each relaxed again in that functional, on its own lattice, and HSE06's are single points on the r²SCAN+rVV10 structures. Energies, gaps and charges are taken on four k-points that include Γ, after a search for lower electronic states, which also tries spin in the main method, and in the others if the gap is narrow. A gap is between the last filled and the first empty level there, a defect's included. The smooth cutoff is centred at 570 eV, or 510 eV in HSE06. The film is a bulk cell with no surfaces, whose plane is held at this strain from the same composition's stress-free polar phase (positive is tensile). It can stretch and shear out of that plane. The polar phase's long axis is a, its polar and spacer layers alternate along b, and its polar axis is c. Space groups are those of the pure oxides. The starting state was tested for a plateau by relaxing its atoms further, towards 0.001 eV/Å, and then its cell if they moved, and any fall of over 0.5 meV per formula unit was kept. The reversed states and any minimum on a route weren't tested so. The cations are in one fixed quasi-random arrangement. Coordinations are Hoppe's effective ones, with their weighted bond lengths. The dopants' and vacancies' sites aren't searched again in the reversed state, so it can differ in energy. Uniform reversal is a climbing elastic band on which the rows of anions along c are held in step, as is the ions' net shift along a and b. The atoms are otherwise free. A barrier is its top over the starting state. That top wasn't tested for a second unstable direction, so a lower way may lie beside it. The polarisation is half the charge that a reversal moves along c, by Berry phases. Those phases, and the images' and the reversed state's energies, are at (¼, ¼, ¼). The steepest slope is the field along c at which the band's own path would run downhill throughout. Nothing is relaxed in a field, so it only estimates the intrinsic coercive field. Real films switch by nuclei and moving walls, at lower fields. The free path holds no atoms, and its barrier depends on the cell's size. It was searched with PET-MAD, on which its way between the saddles rests. The other methods have only the saddle that is highest in the main one.", "known_errors": ["The checks against measurements give mean differences, for r²SCAN+rVV10 unless another method is named. Our marks were set beforehand. A value's is in brackets, and changes between compositions or stresses have to be within 50% of their size, with 80% going the right way.", "The polarisation by the tetragonal route, against spontaneous ones inferred from Y-doped HfO2 films: 12% off on 3 values (mark 20%). This met our marks.", "That polarisation, against √3 times the remanent one of (111) HfO2 films with Ce, Y or Zr: 2.1 times as large on 5 values (mark 20%); the changes are 46% off; 2 of 2 go the right way. This missed our marks. A remanent value counts only the part of a film that is polar and switches.", "The steepest slope of a uniform reversal's energy against its polarisation, on the route where it's least, against the coercive fields along c of (111) HfO2 films with Ce, Y or Zr: 7.7 times as large on 5 values (mark 50%). This missed our marks. Films switch by nuclei and moving walls.", "Barriers have no measured values. Other dopants weren't checked, nor the effects of vacancies or strain.", "VASP's r²SCAN+rVV10 differs by 4% on 22 barriers (of 74 meV per formula unit on average).", "In undoped crystals, on 24 barriers (of 106 meV per formula unit on average), the differences from the RPA are 5% for r²SCAN+rVV10, 7% for r²SCAN, 5% for PBEsol, 9% for LDA and 12% for HSE06.", "The free path is searched twice, the second time harder, and the lower sound one is kept. ", "Our DFT code warns that the Berry phases' mesh is coarse, but 2×2×4 k-points changed 15 polarisations by 0.3% at most.", "Another quasi-random arrangement of the dopants changed 48 uniform barriers by 11% on average, and 37 meV per formula unit at most."], "starting_state": {"r²SCAN+rVV10": {"a_b_c_A": [5.201, 5.01, 5.043], "angles_deg": [88.4, 88.6, 88.5], "volume_per_cation_site_A3": 32.81, "by_element": {"Zn": {"coordination": 4.9, "bond_A": 2.064, "bader_charge_e": 1.38}, "Hf": {"coordination": 6.7, "bond_A": 2.114, "bader_charge_e": 2.72}, "Zr": {"coordination": 6.7, "bond_A": 2.131, "bader_charge_e": 2.69}, "O": {"coordination": 3.4, "bond_A": 2.121, "bader_charge_e": -1.35}}, "mean_anion_shifts_from_fluorite_A": {"tetragonal_along_a": 0.339, "polar_along_c": 0.282, "antipolar_along_c": 0.283}, "mean_stress_in_the_plane_GPa": -7.7}, "gap_eV": {"r²SCAN+rVV10": 3.96, "HSE06": 5.17}}, "uniform_reversal": {"by the tetragonal structure": {"motion": "The threefold oxygens go back through their fluorite sites, and the same layers end polar.", "barrier_meV_per_formula_unit": {"r²SCAN+rVV10": 44.8, "r²SCAN": 44.1, "PBEsol": 43.6, "LDA": 39.1, "HSE06": 37.8}, "polarisation_uC_per_cm2": {"r²SCAN+rVV10": 52.4, "r²SCAN": 50.7, "PBEsol": 52.9, "LDA": 54.7}, "steepest_slope_as_a_field_there_and_back_MV_per_cm": {"r²SCAN+rVV10": [12.8, 8.5], "r²SCAN": [12.6, 8.0], "PBEsol": [12.7, 8.2], "LDA": [12.3, 8.1]}, "reversed_state's_energy_meV_per_formula_unit": {"r²SCAN+rVV10": 13.4, "r²SCAN": 13.4, "PBEsol": 12.3, "LDA": 12.4}, "r²SCAN+rVV10": {"tetragonal_minimum": "a distorted one, in which only 48% of the Hf and Zr that could have eight bonds keep them", "polarisation_normal_to_the_film_uC_per_cm2": 31.3, "anions'_mean_travel_against_the_cations_A": 0.555, "effective_charge_of_an_anion_over_that_travel_e": -1.97, "images": {"charge_switched_uC_per_cm2": [0.0, 7.2, 16.2, 27.4, 39.0, 51.4, 61.5, 65.5, 73.0, 81.5, 90.2, 97.9, 104.8], "energy_meV_per_formula_unit": [0.0, 10.7, 33.2, 44.9, 36.9, 21.2, 12.8, 17.8, 32.4, 39.3, 33.5, 20.7, 13.4], "largest_force_left_eV_per_A": 0.04}}, "top": {"r²SCAN+rVV10": {"a_b_c_A": [5.217, 5.041, 5.054], "angles_deg": [87.9, 88.2, 88.0], "volume_per_cation_site_A3": 33.18, "by_element": {"Zn": {"coordination": 4.7, "bond_A": 2.055, "bader_charge_e": 1.38}, "Hf": {"coordination": 6.3, "bond_A": 2.109, "bader_charge_e": 2.73}, "Zr": {"coordination": 6.3, "bond_A": 2.127, "bader_charge_e": 2.69}, "O": {"coordination": 3.2, "bond_A": 2.117, "bader_charge_e": -1.35}}, "mean_anion_shifts_from_fluorite_A": {"tetragonal_along_a": 0.299, "polar_along_c": 0.132, "antipolar_along_c": 0.112}, "mean_stress_in_the_plane_GPa": -5.7}, "gap_eV": {"r²SCAN+rVV10": 4.23, "HSE06": 5.44}}}, "with the layers changing roles": {"motion": "The spacer layers turn polar as the polar ones turn into spacers. Halfway is the Pbcn structure, or the tetragonal one where the antipolar shift vanishes.", "barrier_meV_per_formula_unit": {"r²SCAN+rVV10": 47.8, "r²SCAN": 42.1, "PBEsol": 44.7, "LDA": 47.2, "HSE06": 38.8}, "polarisation_uC_per_cm2": {"r²SCAN+rVV10": 53.9, "r²SCAN": 51.4, "PBEsol": 54.0, "LDA": 56.4}, "steepest_slope_as_a_field_there_and_back_MV_per_cm": {"r²SCAN+rVV10": [9.7, 6.2], "r²SCAN": [8.9, 4.9], "PBEsol": [9.3, 5.5], "LDA": [9.4, 6.0]}, "reversed_state's_energy_meV_per_formula_unit": {"r²SCAN+rVV10": 25.2, "r²SCAN": 24.9, "PBEsol": 26.1, "LDA": 28.1}, "antipolar_shift_near_halfway_A": {"r²SCAN+rVV10": 0.02, "r²SCAN": 0.02, "PBEsol": 0.02, "LDA": 0.02}, "r²SCAN+rVV10": {"polarisation_normal_to_the_film_uC_per_cm2": 32.2, "anions'_mean_travel_against_the_cations_A": 0.571, "effective_charge_of_an_anion_over_that_travel_e": -1.96, "images": {"charge_switched_uC_per_cm2": [0.0, 10.2, 20.2, 30.4, 40.9, 49.7, 55.4, 62.2, 71.1, 81.1, 89.0, 98.2, 107.8], "energy_meV_per_formula_unit": [0.0, 12.7, 31.1, 37.9, 34.2, 30.2, 28.5, 32.4, 42.0, 47.9, 43.6, 32.5, 25.2], "largest_force_left_eV_per_A": 0.07}}, "top": {"r²SCAN+rVV10": {"a_b_c_A": [5.23, 5.032, 5.075], "angles_deg": [87.8, 87.9, 87.9], "volume_per_cation_site_A3": 33.32, "by_element": {"Zn": {"coordination": 4.6, "bond_A": 2.047, "bader_charge_e": 1.38}, "Hf": {"coordination": 6.2, "bond_A": 2.103, "bader_charge_e": 2.73}, "Zr": {"coordination": 6.3, "bond_A": 2.127, "bader_charge_e": 2.69}, "O": {"coordination": 3.2, "bond_A": 2.115, "bader_charge_e": -1.35}}, "mean_anion_shifts_from_fluorite_A": {"tetragonal_along_a": 0.314, "polar_along_c": -0.142, "antipolar_along_c": 0.138}, "mean_stress_in_the_plane_GPa": -5.5}, "gap_eV": {"r²SCAN+rVV10": 4.17, "HSE06": 5.35}}}, "across the cation planes": {"motion": "The threefold oxygens go on through a plane of cations, by the Pbcm structure. That moves charge the opposite way to the other two routes.", "barrier_meV_per_formula_unit": {"r²SCAN+rVV10": 128.1, "r²SCAN": 140.1, "PBEsol": 131.3, "LDA": 126.6, "HSE06": 155.5}, "polarisation_uC_per_cm2": {"r²SCAN+rVV10": 64.8, "r²SCAN": 66.0, "PBEsol": 64.6, "LDA": 64.7}, "steepest_slope_as_a_field_there_and_back_MV_per_cm": {"r²SCAN+rVV10": [14.6, 15.0], "r²SCAN": [15.5, 16.1], "PBEsol": [15.3, 15.6], "LDA": [16.8, 16.1]}, "reversed_state's_energy_meV_per_formula_unit": {"r²SCAN+rVV10": 1.2, "r²SCAN": 1.8, "PBEsol": 1.2, "LDA": 0.8}, "r²SCAN+rVV10": {"polarisation_normal_to_the_film_uC_per_cm2": 38.7, "anions'_mean_travel_against_the_cations_A": 0.673, "effective_charge_of_an_anion_over_that_travel_e": -2.0, "images": {"charge_switched_uC_per_cm2": [0.0, 8.0, 18.1, 31.7, 47.9, 65.8, 83.3, 98.9, 112.0, 121.9, 129.6], "energy_meV_per_formula_unit": [0.0, 6.7, 27.9, 66.4, 109.2, 128.2, 110.0, 68.4, 29.7, 7.7, 1.2], "largest_force_left_eV_per_A": 0.04}}, "top": {"r²SCAN+rVV10": {"a_b_c_A": [5.222, 4.975, 4.974], "angles_deg": [89.6, 89.1, 88.6], "volume_per_cation_site_A3": 32.29, "by_element": {"Zn": {"coordination": 4.8, "bond_A": 2.018, "bader_charge_e": 1.36}, "Hf": {"coordination": 6.1, "bond_A": 2.103, "bader_charge_e": 2.71}, "Zr": {"coordination": 6.0, "bond_A": 2.113, "bader_charge_e": 2.67}, "O": {"coordination": 3.1, "bond_A": 2.095, "bader_charge_e": -1.35}}, "mean_anion_shifts_from_fluorite_A": {"tetragonal_along_a": 0.358, "polar_along_c": 0.615, "antipolar_along_c": 0.614}, "mean_stress_in_the_plane_GPa": -5.5}, "gap_eV": {"r²SCAN+rVV10": 3.78, "HSE06": 4.96}}}}, "easiest_uniform_route": {"r²SCAN+rVV10": "by the tetragonal structure", "r²SCAN": "with the layers changing roles or by the tetragonal structure (within 2 meV)", "PBEsol": "by the tetragonal structure or with the layers changing roles (within 2 meV)", "LDA": "by the tetragonal structure", "HSE06": "by the tetragonal structure or with the layers changing roles (within 2 meV)"}, "lowest_free_path_found": {"search": "PET-MAD relaxed 14 paths, towards 3 reversed states. The one that was kept, by its r²SCAN+rVV10 top, began as the route by the tetragonal structure, taken as a moving front. It has 4 high summits in PET-MAD, of which r²SCAN+rVV10 refined 1.", "barrier_meV_per_formula_unit": {"r²SCAN+rVV10": 27.2, "r²SCAN": 26.5, "PBEsol": 24.9, "LDA": 21.7, "HSE06": 23.6}, "r²SCAN+rVV10": {"barrier_eV_per_cell": 0.87, "barrier_over_the_lowest_uniform_one": 0.61, "rows_of_oxygen_at_the_top": {"under a fifth of the way": 1, "on their way": 7, "over four fifths of the way": 0}}, "top": {"r²SCAN+rVV10": {"a_b_c_A": [5.169, 5.06, 5.078], "angles_deg": [87.5, 88.5, 88.3], "volume_per_cation_site_A3": 33.15, "by_element": {"Zn": {"coordination": 4.8, "bond_A": 2.044, "bader_charge_e": 1.38}, "Hf": {"coordination": 6.5, "bond_A": 2.112, "bader_charge_e": 2.73}, "Zr": {"coordination": 6.5, "bond_A": 2.135, "bader_charge_e": 2.69}, "O": {"coordination": 3.3, "bond_A": 2.123, "bader_charge_e": -1.35}}, "mean_anion_shifts_from_fluorite_A": {"tetragonal_along_a": 0.294, "polar_along_c": 0.148, "antipolar_along_c": 0.096}, "mean_stress_in_the_plane_GPa": -4.6}, "gap_eV": {"r²SCAN+rVV10": 4.08, "HSE06": 5.32}}}, "changes": {"from": "Hf0.5Zr0.5O2 with Zn on 3.12% of the cation sites and compensating vacancies on 1.56% of the O sites, as a (111) film at 0% biaxial strain", "the barrier to uniform reversal by the tetragonal structure, in meV per formula unit": {"r²SCAN+rVV10": -2.6, "r²SCAN": -2.2, "PBEsol": -1.3, "LDA": -2.2, "HSE06": -7.2, "methods_agree_on_the_sign": "too close to tell"}, "the barrier to uniform reversal with the layers changing roles, in meV per formula unit": {"r²SCAN+rVV10": -8.1, "r²SCAN": -11.4, "PBEsol": -8.2, "LDA": -5.4, "HSE06": -13.6, "methods_agree_on_the_sign": "yes"}, "the barrier to uniform reversal across the cation planes, in meV per formula unit": {"r²SCAN+rVV10": -15.9, "r²SCAN": -15.1, "PBEsol": -14.4, "LDA": -18.1, "HSE06": -15.9, "methods_agree_on_the_sign": "yes"}, "the barrier on the lowest free path found, in meV per formula unit": {"r²SCAN+rVV10": -12.7, "r²SCAN": -12.7, "PBEsol": -12.3, "LDA": -11.8, "HSE06": -14.4, "methods_agree_on_the_sign": "yes"}, "the polarisation that reverses by the tetragonal structure, in μC/cm²": {"r²SCAN+rVV10": 3.2, "r²SCAN": 3.3, "PBEsol": 3.1, "LDA": 2.9, "methods_agree_on_the_sign": "yes"}, "the polarisation that reverses across the cation planes, in μC/cm²": {"r²SCAN+rVV10": -1.8, "r²SCAN": -1.9, "PBEsol": -1.8, "LDA": -1.6, "methods_agree_on_the_sign": "yes"}}, "r²SCAN+rVV10_structure_at_the_top_by_the_tetragonal_structure": {"cell_A": [[10.431, 0.205, 0.157], [0.154, 10.08, 0.157], [0.154, 0.205, 10.105]], "fractional_positions": {"Zn": "0.0222 0.0249 0.0222", "Hf": "0.0115 0.0073 0.5043; 0.9905 0.2430 0.7597; 0.0117 0.5052 0.5031; 0.9920 0.7540 0.2520; 0.2538 0.2502 0.5100; 0.2620 0.7545 0.5120; 0.4859 0.2426 0.2536; 0.4881 0.2475 0.7490; 0.5034 0.4979 0.0087; 0.5010 0.4964 0.5055; 0.4845 0.7366 0.2582; 0.7398 0.0181 0.7584; 0.7600 0.2477 0.0129; 0.7646 0.2530 0.5149; 0.7415 0.7449 0.0333", "Zr": "0.9885 0.2473 0.2527; 0.0023 0.5083 0.0080; 0.0057 0.7415 0.7492; 0.2426 0.0107 0.2561; 0.2390 0.0071 0.7640; 0.2571 0.2488 0.0044; 0.2389 0.5101 0.2529; 0.2484 0.5055 0.7625; 0.2531 0.7596 0.0115; 0.5129 0.0035 0.0067; 0.5064 0.0036 0.5080; 0.4898 0.7446 0.7564; 0.7458 0.0100 0.2604; 0.7460 0.5057 0.2740; 0.7473 0.5115 0.7690; 0.7648 0.7541 0.5240", "O": "0.1455 0.1470 0.1406; 0.1045 0.1407 0.3864; 0.1406 0.1284 0.6334; 0.1107 0.1364 0.8852; 0.0839 0.3975 0.1560; 0.1624 0.3931 0.4017; 0.0883 0.3803 0.6476; 0.1584 0.3878 0.9011; 0.1359 0.6391 0.1274; 0.1037 0.6384 0.3789; 0.1465 0.6295 0.6289; 0.1058 0.6251 0.8788; 0.0933 0.8946 0.1556; 0.1690 0.8961 0.4071; 0.0952 0.8839 0.6453; 0.1373 0.8759 0.8930; 0.3956 0.1122 0.1360; 0.3514 0.1152 0.3883; 0.3907 0.1189 0.6364; 0.3570 0.1166 0.8851; 0.3348 0.3602 0.1528; 0.4125 0.3561 0.4061; 0.3382 0.3633 0.6496; 0.4107 0.3661 0.8989; 0.3889 0.6144 0.1344; 0.3504 0.6155 0.3853; 0.3976 0.6183 0.6339; 0.3515 0.6223 0.8849; 0.3373 0.8570 0.1621; 0.4226 0.8538 0.4135; 0.3387 0.8612 0.6593; 0.4120 0.8646 0.9106; 0.6425 0.1272 0.1280; 0.6019 0.1305 0.3765; 0.6388 0.1418 0.6279; 0.6036 0.1396 0.8795; 0.5847 0.3813 0.1545; 0.6582 0.3856 0.4113; 0.5861 0.3994 0.6626; 0.6635 0.3957 0.9125; 0.6340 0.6225 0.1457; 0.6021 0.6331 0.3927; 0.6486 0.6428 0.6474; 0.6024 0.6411 0.8979; 0.5902 0.8786 0.1616; 0.6729 0.8973 0.4227; 0.5879 0.9009 0.6740; 0.6859 0.9022 0.9217; 0.8927 0.1173 0.1380; 0.8549 0.1184 0.3893; 0.8941 0.1141 0.6371; 0.8528 0.1203 0.8832; 0.8315 0.3588 0.1628; 0.9117 0.3649 0.4110; 0.8314 0.3554 0.6686; 0.9106 0.3691 0.9082; 0.8884 0.6150 0.1485; 0.8526 0.6172 0.4008; 0.9024 0.6087 0.6472; 0.8577 0.6482 0.8971; 0.8372 0.8573 0.1596; 0.9220 0.8593 0.4152; 0.8425 0.8575 0.6847"}}, "run_times": ["tighter r²SCAN+rVV10 relaxations of the phases in our DFT code, 6 runs (95 atoms): 53 to 311 s each on 8 vCPUs (AMD EPYC 9755, Intel Xeon).", "one route's r²SCAN+rVV10 relaxations and elastic bands in our DFT code, with starts and steps from PET-MAD, 3 runs (95 atoms): 1,081 to 1,856 s each on 4 vCPUs (AMD EPYC).", "one route's r²SCAN+rVV10 relaxations and elastic bands in our DFT code, with starts and steps from PET-MAD (95 atoms): 292 s on 16 vCPUs (AMD EPYC).", "a search for paths with PET-MAD, and its r²SCAN+rVV10 saddles in our DFT code (95 atoms): 1,134 s on 8 vCPUs (AMD EPYC).", "a search for paths with PET-MAD, and its r²SCAN+rVV10 saddles in our DFT code (95 atoms): 1,038 s on 16 vCPUs (AMD EPYC).", "r²SCAN+rVV10 single points in our DFT code, with a search for lower electronic states and Bader charges (95 atoms): 733 s on 16 vCPUs (AMD EPYC).", "the phases, bands and saddle relaxed again in r²SCAN, in our DFT code, with steps from PET-MAD (95 atoms): 2,315 s on 8 vCPUs (Intel Xeon 6975P-C).", "tighter r²SCAN relaxations of the phases in our DFT code (95 atoms): 359 s on 8 vCPUs (AMD EPYC 9755).", "r²SCAN single points in our DFT code, with a search for lower electronic states (95 atoms): 957 s on 8 vCPUs (AMD EPYC 9755).", "the phases, bands and saddle relaxed again in PBEsol, in our DFT code, with steps from PET-MAD (95 atoms): 1,164 s on 8 vCPUs (AMD EPYC 9755).", "tighter PBEsol relaxations of the phases in our DFT code (95 atoms): 320 s on 8 vCPUs (AMD EPYC 9755).", "PBEsol single points in our DFT code, with a search for lower electronic states (95 atoms): 262 s on 8 vCPUs (AMD EPYC 9755).", "the phases, bands and saddle relaxed again in LDA, in our DFT code, with steps from PET-MAD (95 atoms): 2,240 s on 8 vCPUs (AMD EPYC 9755).", "tighter LDA relaxations of the phases in our DFT code (95 atoms): 157 s on 8 vCPUs (AMD EPYC 9755).", "LDA single points in our DFT code, with a search for lower electronic states (95 atoms): 183 s on 8 vCPUs (AMD EPYC 9755).", "HSE06 single points in our DFT code, with a search for lower electronic states (95 atoms): 73 s on one H100.", "r²SCAN+rVV10 single points in our DFT code, with a search for lower electronic states and Berry phases (95 atoms): 1,388 s on 8 vCPUs (AMD EPYC).", "r²SCAN single points in our DFT code, with a search for lower electronic states and Berry phases (95 atoms): 2,188 s on 8 vCPUs (AMD EPYC 9755).", "PBEsol single points in our DFT code, with a search for lower electronic states and Berry phases (95 atoms): 542 s on 8 vCPUs (AMD EPYC 9755).", "LDA single points in our DFT code, with a search for lower electronic states and Berry phases (95 atoms): 472 s on 8 vCPUs (AMD EPYC 9755)."]}